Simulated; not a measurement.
{"formula": "Pt4Ag", "space_group": "Immm", "property": "Bader charges", "method": {"name": "r²SCAN, with Bader's analysis of the density", "program": "our DFT code", "known_error": "In our tests on over 100 crystals, our DFT code's and VASP's mean charges of an element differed by 0.01 e in the median, and by about 0.3 e at most, in perchlorates, where our DFT code's match a calculation with all the electrons."}, "notes": ["Sites are numbered by element in the order of the structure's list, and are given only where an element's atoms differ by 0.05 e or more.", "A Bader charge is not an oxidation state: in a salt it's usually smaller, and in an alloy it also counts how the atoms share the space.", "Our own script averages the atoms' charges, and gives any maximum of the density on a bond between two like atoms of a non-metal or metalloid to those atoms.", "Electrons between the atoms, as in an electride, count as an atom's unless the density has a maximum there.", "The values leave out spin–orbit coupling."], "caution": "The crystal's structure or ground state is in some doubt; see the notes after the results.", "structure": {"cell": {"a": 2.778, "b": 4.009, "c": 14.003}, "sites": [["Pt", "4i", 0, 0, 0.2016], ["Pt", "4i", 0, 0, 0.3987], ["Ag", "2a", 0, 0, 0]], "relaxed_in": "r²SCAN", "starting_structure": "a calculated one from the Alexandria database"}, "values": {"mean_charges_e": {"Pt": -0.07, "Ag": 0.28}, "charges_of_unlike_sites_e": {"Pt1": -0.01, "Pt2": -0.13}, "mean_basin_volumes_Å3": {"Pt": 16.0, "Ag": 13.8}}, "ground_state": {"method": "r²SCAN", "program": "our DFT code", "energy_above_hull_meV_per_atom": 52, "magnetic_order": "ferromagnetic", "kind_of_order_is_decided_in_this_method": false}, "notes_on_the_results": {"notes": ["The remaining notes are on the crystal's structure and ground state.", "Another structure of this formula, one from the Materials Project in space group R-3m, lies 28 meV per atom below the crystal.", "The magnetic order is undecided, since the lowest states are too close to rank with confidence. DFT often gives a metal weak moments that the real one lacks, so this one's may not be real.", "The ground state leaves out spin–orbit coupling, which is strong on Pt, and can change or remove the moments, and with them the order and any gap."]}, "run_times": {"this_property": ["Our DFT code, r²SCAN single point with Bader charges (5 atoms, 1,080 k-points, spin-polarised): 1.8 min on 4 vCPUs (Intel Xeon)."]}}